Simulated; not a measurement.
{"formula": "RbS2IO8", "space_group": "C2/m", "property": "effective masses", "method": {"name": "r²SCAN without spin–orbit coupling or phonons, as the bare bands' conductivity masses, averaged over each edge's carriers at 300 K", "program": "The DFT code and BoltzTraP2 26.3.1", "known_error": "We have no test on bands as narrow as its holes', whose masses depend strongly on the functional, and whose real carriers often hop as small polarons, while in our tests the electrons' masses of 12 semiconductors were 8% off HSE06's."}, "notes": ["A carrier's mass is the harmonic mean over directions.", "The distance to the next band is the least at one k-point, among the states within 0.1 eV of the edge.", "Spin–orbit coupling on its heavy atoms can change the masses markedly.", "Values are capped at 50 mₑ. A heavier mass is only rough, and the interpolation's noise can make it far too light.", "Coordinates of k are in the reciprocal axes of the conventional cell.", "The remaining notes are on the crystal's structure and ground state.", "The gap in r²SCAN is typically 20 to 30% too narrow, by our tests."], "structure": {"cell": {"a": 11.274, "b": 5.21, "c": 8.809, "beta": 123.43}, "sites": [["Rb", "2a", 0, 0, 0], ["S", "4i", 0.4064, 0, 0.2282], ["I", "2c", 0, 0, 0.5], ["O", "4i", 0.2988, 0, 0.268], ["O", "4i", 0.3628, 0, 0.0406], ["O", "8j", 0.0075, 0.269, 0.3209]], "relaxed_in": "r²SCAN", "starting_structure": "a calculated one from the Alexandria database"}, "values": {"electron_mass_mₑ": 2.1, "electron_masses_by_direction_mₑ": {"along b": 0.73, "at 5° from the normal to the ab plane": 13, "at 5° from a": "over 50"}, "electron_density_of_states_mass_mₑ": 11, "effective_density_of_conduction_states_at_300_K_per_cm3": 9.2e+20, "conduction_bottom_at": "zone-boundary point k = (0, 0, 0.5)", "distance_to_the_next_conduction_band_eV": 0.45, "hole_mass_mₑ": 7.9, "hole_masses_by_direction_mₑ": {"along b": 3.0, "at 10° from the normal to the ab plane": 29, "at 10° from a": "over 50"}, "hole_density_of_states_mass_mₑ": 12, "effective_density_of_valence_states_at_300_K_per_cm3": 1.1e+21, "valence_top_at": "near k = (0, 0.55, 0)", "distance_to_the_next_valence_band_eV": 0.27}, "ground_state": {"method": "r²SCAN", "program": "dft", "energy_above_hull_meV_per_atom": 0, "magnetic_order": "none"}, "notes_on_the_results": {"notes": ["Electrons, whose edge lies at the zone-boundary point k = (0, 0, 0.5): 0.73 mₑ along b, 12.6 at 5° from the normal to the ab plane and 870 at 5° from a, with a harmonic mean of 2.06. Their density-of-states mass, with all bands and valleys, is 11.0 mₑ. At the edge's own wavevector, the next band lies 0.58 eV higher. Among the states within 0.1 eV of the edge, that vertical distance falls to about 0.45 eV.", "Holes, whose edge lies at a point near k = (0, 0.55, 0): 2.98 mₑ along b, 28.7 at 10° from the normal to the ab plane and 110 at 10° from a, with a harmonic mean of 7.92. Their density-of-states mass, with all bands and valleys, is 12.5 mₑ. At the edge's own wavevector, the next band lies 0.48 eV lower. Among the states within 0.1 eV of the edge, that vertical distance falls to about 0.27 eV."]}, "run_times": {"this_property": ["r²SCAN single point with band energies, 5 runs (12 atoms, 48 k-points): from 4 s (bands at 78 k-points) to 7 s (bands at 320 k-points) on 16 vCPUs, summing to 31 s.", "r²SCAN single point with band energies (12 atoms, 48 k-points, bands at 1 k-point): 12 s on 4 vCPUs (Intel Xeon).", "BoltzTraP2, band interpolation and Boltzmann transport (12 atoms, 4 bands, 588 irreducible k-points): 9 s on 4 vCPUs (AMD EPYC).", "Together these used 9.7 vCPU-minutes."]}}